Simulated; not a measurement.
{"formula": "Zn2Ga8Al3", "space_group": "Cmmm", "property": "plasma frequency and Fermi velocity", "method": {"name": "r²SCAN", "program": "The DFT code and BoltzTraP2 26.3.1", "known_error": "In our tests on 28 metals, its plasma frequencies missed the measured ones by 13% in the median and were mostly too high, most of all in the magnets Fe and FeSn, at 1.7 and 2.6 times the measured."}, "notes": ["BoltzTraP2 interpolated the bands from 5090 irreducible k-points. The sums over the Fermi surface are at 300 K, without spin–orbit coupling. The plasma frequency is Drude's, unscreened. All electrons are taken to have one mean free path λ, which isn't calculated. Correlations that make electrons heavier are left out."], "structure": {"cell": {"a": 8.333, "b": 13.962, "c": 4.034}, "sites": [["Zn", "4i", 0, 0.2639, 0], ["Ga", "4j", 0, 0.1435, 0.5], ["Ga", "4j", 0, 0.391, 0.5], ["Ga", "8p", 0.2444, 0.1364, 0], ["Al", "2a", 0, 0, 0], ["Al", "4h", 0.2351, 0, 0.5]], "relaxed_in": "r²SCAN", "starting_structure": "a calculated one from the Alexandria database"}, "values": {"plasma_frequency_eV": 7.54, "rms_fermi_velocity_1e5_m_per_s": 11.2, "resistivity_times_mean_free_path_1e-16_ohm_m2": 10.3, "lowest_plasma_frequency_eV": 7.37, "highest_plasma_frequency_eV": 7.63, "resistivity_times_mean_free_path_along_best_axis_1e-16_ohm_m2": 10.0, "resistivity_times_mean_free_path_along_worst_axis_1e-16_ohm_m2": 10.7}, "ground_state": {"method": "r²SCAN", "program": "dft", "energy_above_hull_meV_per_atom": 86, "magnetic_order": "none"}, "notes_on_the_results": {"notes": ["The plasma frequency is 7.63 eV along a, 7.61 along c and 7.37 along b, with a root mean square of 7.54. On their own k-mesh, these sums have 0.31 states per eV and atom at the Fermi level.", "The resistivity times λ is 10.0 × 10⁻¹⁶ Ω m² along c, 10.1 along a and 10.7 along b, with a harmonic mean of 10.3.", "The remaining notes are on the crystal's structure and ground state.", "The crystal's relaxation began in space group C2/m with 13 atoms in the primitive cell, and ended within 0.03 Å of the higher symmetry of space group Cmmm."]}, "run_times": {"this_property": ["r²SCAN single point with band energies, 11 runs (13 atoms, 180 k-points): from 11 s (bands at 102 k-points) to 2.4 min (bands at 1,697 k-points) on 16 vCPUs (Intel Xeon), summing to 9.3 min.", "BoltzTraP2, band interpolation and Boltzmann transport, 4 runs (13 atoms, 8 bands): from 10 s (102 irreducible k-points) to 25 s (1,796 irreducible k-points) on 4 vCPUs (AMD EPYC), summing to 64 s.", "BoltzTraP2, band interpolation and Boltzmann transport (13 atoms, 8 bands, 5,090 irreducible k-points): 59 s on 32 vCPUs (AMD EPYC).", "Together these used 3.1 vCPU-hours."]}}